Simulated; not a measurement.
{"material": "amorphous Al₀.₈Ca₀.₂O₁.₂N₀.₁₃ on GaN", "family": "amorphous insulators on GaN and silicon carbide", "design": {"channel": "GaN", "host": "Al", "guest": "Ca", "share": 0.2, "nitrogen": 0.1}, "what": "one cell of amorphous Al₀.₈Ca₀.₂O₁.₂N₀.₁₃", "formula": "Al43Ca11N7O65", "method": "Quenched from the melt with the learned potential PET-MAD, which also gave the vibrations, and relaxed with its cell in r²SCAN (our DFT code). The gap with vibrations is from one snapshot, so its difference from the gap at rest is noisy. A gap is at Γ. It passes over one filled level for every 20 anions, and up to as many empty ones that are spread over fewer than ten atoms. The optical permittivity is from r²SCAN in VASP.", "check_against_measurements": {"summary": "Barriers for holes were compared with 18 photoemission values from three groups, mostly of simple oxides on GaN. A change of insulator within one group's values was 0.63 eV off, against 1.03 eV for predicting no change, but among the metal oxides alone it was hardly better than predicting no change. Barriers for electrons failed the same check (1.6 eV off, no better than no change), and oxynitrides, the interface's own dipole and the other properties are unchecked.", "properties": {"barrier for holes": {"bar": "missed, with an error in a change of 0.63 eV, where 0.5 was allowed and predicting no change gives 1.03", "least_change_taken_as_resolved": "0.65 eV"}}, "failed": {"barrier for electrons": "an error in a change of 1.63 eV, against a bar of 0.50 and 1.60 for predicting no change"}}, "known_limit": "Against 12 measured cases on GaN and SiC, ten of this method's conduction edges were within about 0.8 eV, as often high as low. MgO's was about 3 eV too low, and that of an oxide of Al and Ti 1.5 eV too high. So a change in the barrier for electrons between insulators was no better than predicting none.", "caveats": ["By our own rule, a cell is partly crystallised if its cations' strongest Bragg peak is over half a perfect crystal's. Glassy ones have 0.15 to 0.4 of it, and some lie between.", "The hybrid's gaps of these glasses can miss those of real films by about 2 eV either way. Silica's is 9.9 eV against a measured 8.9 (Afanas'ev and Stesmans, 2000), and MgO's barriers on GaN are 2.3 eV for holes and 0.1 for electrons, against a measured 1.2 and 2.8 (Supardan and colleagues, 2019)."], "quench_ps": 14.4, "partly_crystallised": false, "gap_ev": {"r2scan": 3.904, "hse06": 4.837, "dielectric_dependent_pbe0": 6.602, "dielectric_dependent_pbe0_with_vibrations": 6.545}, "cations": {"Al": {"anions_around": 4.163, "median_bond_angstrom": 1.792}, "Ca": {"anions_around": 5.455, "median_bond_angstrom": 2.368}}, "largest_force_left_ev_angstrom": 0.022, "structure_from_learned_potential": {"lattice_angstrom": [[11.809, 0.0, 0.0], [0.0, 11.809, 0.0], [0.0, 0.0, 11.809]], "sites_fractional": [["O", 0.9829, 0.9361, 0.9503], ["Ca", 0.7207, 0.2005, 0.2695], ["O", 0.1428, 0.6557, 0.3746], ["Al", 0.3158, 0.2692, 0.6063], ["O", 0.0615, 0.536, 0.6276], ["O", 0.0239, 0.9302, 0.2926], ["O", 0.6413, 0.3356, 0.7323], ["O", 0.04, 0.1373, 0.4372], ["Al", 0.6935, 0.7668, 0.3439], ["Al", 0.5291, 0.214, 0.7249], ["O", 0.3289, 0.6411, 0.5552], ["O", 0.5216, 0.8224, 0.698], ["N", 0.6419, 0.727, 0.4843], ["O", 0.5879, 0.1284, 0.3881], ["Ca", 0.3419, 0.674, 0.3209], ["O", 0.3762, 0.6412, 0.1299], ["Al", 0.1355, 0.5166, 0.3229], ["N", 0.0633, 0.3988, 0.3918], ["Al", 0.4009, 0.5174, 0.5289], ["Al", 0.5178, 0.109, 0.5263], ["Al", 0.9594, 0.3938, 0.2595], ["Al", 0.6488, 0.3188, 0.8807], ["Ca", 0.3214, 0.9424, 0.9744], ["Al", 0.1576, 0.4721, 0.7226], ["Al", 0.4743, 0.1255, 0.1575], ["Al", 0.0178, 0.9053, 0.6213], ["O", 0.8302, 0.1224, 0.6101], ["Al", 0.2889, 0.5244, 0.1083], ["Ca", 0.1565, 0.6898, 0.5703], ["Al", 0.8826, 0.1539, 0.4761], ["O", 0.5372, 0.9489, 0.4893], ["O", 0.9585, 0.9279, 0.4901], ["O", 0.5353, 0.6569, 0.9326], ["N", 0.9619, 0.706, 0.076], ["Al", 0.5872, 0.3923, 0.6005], ["O", 0.1973, 0.3597, 0.6336], ["O", 0.162, 0.0732, 0.1322], ["O", 0.5467, 0.252, 0.5729], ["O", 0.504, 0.5099, 0.6365], ["Al", 0.468, 0.9544, 0.7435], ["Ca", 0.3893, 0.36, 0.3243], ["O", 0.7842, 0.326, 0.9268], ["O", 0.1529, 0.9473, 0.5683], ["O", 0.0979, 0.7681, 0.8913], ["Al", 0.6117, 0.8452, 0.5771], ["Al", 0.1054, 0.2513, 0.3589], ["Al", 0.1497, 0.9573, 0.2141], ["Al", 0.8202, 0.7177, 0.0098], ["O", 0.0331, 0.5193, 0.2072], ["Al", 0.7916, 0.4192, 0.4193], ["O", 0.9709, 0.4428, 0.9922], ["O", 0.8175, 0.277, 0.434], ["O", 0.5163, 0.9616, 0.8838], ["O", 0.9535, 0.1711, 0.0213], ["O", 0.8473, 0.7549, 0.8615], ["O", 0.2478, 0.2218, 0.3316], ["O", 0.1444, 0.2781, 0.0179], ["O", 0.7881, 0.0479, 0.8472], ["Ca", 0.9916, 0.7231, 0.2704], ["Al", 0.0892, 0.9928, 0.4315], ["O", 0.5719, 0.1936, 0.8745], ["Al", 0.4995, 0.3822, 0.087], ["Al", 0.887, 0.9378, 0.3572], ["Al", 0.0287, 0.5635, 0.0626], ["O", 0.175, 0.577, 0.0203], ["O", 0.8788, 0.503, 0.5048], ["O", 0.7136, 0.818, 0.0481], ["O", 0.235, 0.5843, 0.7808], ["Al", 0.0741, 0.1848, 0.1075], ["O", 0.5364, 0.0703, 0.6773], ["O", 0.3665, 0.3757, 0.506], ["O", 0.322, 0.9641, 0.7456], ["O", 0.4662, 0.5485, 0.3937], ["O", 0.0121, 0.7705, 0.6793], ["O", 0.5615, 0.413, 0.9504], ["Al", 0.972, 0.8312, 0.8231], ["O", 0.6123, 0.8754, 0.2727], ["N", 0.8075, 0.4207, 0.2612], ["O", 0.8433, 0.491, 0.7852], ["Al", 0.4341, 0.7231, 0.0218], ["Al", 0.0071, 0.4298, 0.5342], ["O", 0.1074, 0.3705, 0.8196], ["O", 0.3907, 0.2662, 0.7397], ["Al", 0.5458, 0.0804, 0.9659], ["O", 0.9538, 0.9647, 0.7383], ["O", 0.1655, 0.8454, 0.1198], ["N", 0.7604, 0.5686, 0.0286], ["O", 0.5062, 0.2709, 0.184], ["Ca", 0.3048, 0.271, 0.9198], ["Al", 0.9258, 0.0771, 0.9054], ["Al", 0.5498, 0.9914, 0.3458], ["O", 0.9844, 0.3038, 0.609], ["Al", 0.609, 0.8993, 0.119], ["Al", 0.723, 0.5242, 0.1857], ["Al", 0.6099, 0.5502, 0.9968], ["Al", 0.0247, 0.3043, 0.9324], ["O", 0.2634, 0.4942, 0.2538], ["O", 0.3591, 0.4076, 0.0538], ["N", 0.6072, 0.0567, 0.1092], ["Al", 0.2074, 0.668, 0.8993], ["Al", 0.8096, 0.013, 0.703], ["O", 0.7295, 0.8973, 0.6584], ["O", 0.4039, 0.1203, 0.0218], ["Al", 0.8359, 0.4663, 0.9288], ["O", 0.1885, 0.1545, 0.6879], ["N", 0.3508, 0.1175, 0.5261], ["Ca", 0.4255, 0.6583, 0.7409], ["Ca", 0.8765, 0.6213, 0.6645], ["O", 0.8314, 0.8095, 0.3224], ["Al", 0.2598, 0.0393, 0.6343], ["Al", 0.0519, 0.8233, 0.0264], ["O", 0.0229, 0.2587, 0.2286], ["O", 0.6823, 0.6244, 0.2924], ["Ca", 0.8358, 0.2936, 0.7212], ["Al", 0.0882, 0.2588, 0.7076], ["O", 0.3292, 0.7495, 0.9183], ["O", 0.4706, 0.8513, 0.0822], ["Al", 0.3132, 0.0954, 0.3756], ["Al", 0.6066, 0.5889, 0.4271], ["Ca", 0.6766, 0.853, 0.8506], ["O", 0.4197, 0.0477, 0.2764], ["O", 0.6578, 0.4544, 0.4799], ["O", 0.8269, 0.0677, 0.3615], ["O", 0.5795, 0.4956, 0.1407], ["O", 0.9864, 0.1995, 0.818], ["O", 0.2171, 0.9815, 0.35]]}, "structure_after_r2scan": {"lattice_angstrom": [[12.151, 0.059, -0.044], [0.059, 11.595, -0.072], [-0.044, -0.072, 11.696]], "sites_fractional": [["O", 0.9812, 0.9321, 0.9529], ["Ca", 0.7195, 0.198, 0.2818], ["O", 0.1402, 0.6572, 0.3789], ["Al", 0.332, 0.2796, 0.5998], ["O", 0.0679, 0.5288, 0.6264], ["O", 0.0238, 0.9369, 0.2961], ["O", 0.6409, 0.3333, 0.7259], ["O", 0.0447, 0.1388, 0.4416], ["Al", 0.7019, 0.7683, 0.3424], ["Al", 0.5257, 0.2193, 0.7259], ["O", 0.3334, 0.6569, 0.5529], ["O", 0.5306, 0.8211, 0.6974], ["N", 0.6494, 0.728, 0.4815], ["O", 0.5857, 0.1274, 0.3926], ["Ca", 0.3331, 0.6806, 0.3237], ["O", 0.3689, 0.6441, 0.1324], ["Al", 0.1328, 0.5169, 0.3235], ["N", 0.0607, 0.3994, 0.3916], ["Al", 0.4058, 0.5323, 0.5252], ["Al", 0.51, 0.1094, 0.5261], ["Al", 0.961, 0.3912, 0.2571], ["Al", 0.6503, 0.3184, 0.8777], ["Ca", 0.3278, 0.9486, 0.9571], ["Al", 0.1617, 0.4612, 0.7197], ["Al", 0.4706, 0.1273, 0.1595], ["Al", 0.0251, 0.9077, 0.6268], ["O", 0.8347, 0.1244, 0.6124], ["Al", 0.2848, 0.5255, 0.1083], ["Ca", 0.1597, 0.6871, 0.575], ["Al", 0.8924, 0.1623, 0.483], ["O", 0.5298, 0.9467, 0.4894], ["O", 0.9646, 0.9281, 0.4951], ["O", 0.5272, 0.6541, 0.9344], ["N", 0.9561, 0.7009, 0.0718], ["Al", 0.5878, 0.3968, 0.5959], ["O", 0.2002, 0.3373, 0.6367], ["O", 0.164, 0.0609, 0.1237], ["O", 0.5241, 0.2621, 0.5699], ["O", 0.5065, 0.5164, 0.633], ["Al", 0.4748, 0.9549, 0.7401], ["Ca", 0.3813, 0.363, 0.3208], ["O", 0.7822, 0.3251, 0.9219], ["O", 0.1564, 0.944, 0.5705], ["O", 0.0972, 0.7634, 0.8927], ["Al", 0.6145, 0.8457, 0.5748], ["Al", 0.1071, 0.2509, 0.3601], ["Al", 0.1468, 0.9518, 0.216], ["Al", 0.8183, 0.717, 0.0065], ["O", 0.0345, 0.5173, 0.2052], ["Al", 0.7929, 0.4253, 0.4185], ["O", 0.9677, 0.4394, 0.9893], ["O", 0.8173, 0.2822, 0.4431], ["O", 0.5193, 0.9629, 0.8825], ["O", 0.9598, 0.1682, 0.0204], ["O", 0.8478, 0.7544, 0.8567], ["O", 0.2458, 0.2218, 0.3308], ["O", 0.1439, 0.2761, 0.0193], ["O", 0.7904, 0.0446, 0.8481], ["Ca", 0.9974, 0.7274, 0.2659], ["Al", 0.0913, 0.9911, 0.4344], ["O", 0.5736, 0.1936, 0.8727], ["Al", 0.4978, 0.3848, 0.0848], ["Al", 0.8917, 0.9402, 0.363], ["Al", 0.0283, 0.5601, 0.0595], ["O", 0.1719, 0.5732, 0.0186], ["O", 0.8791, 0.5054, 0.5089], ["O", 0.7117, 0.819, 0.0433], ["O", 0.2371, 0.5778, 0.7777], ["Al", 0.0782, 0.1782, 0.1061], ["O", 0.5368, 0.0745, 0.6748], ["O", 0.3548, 0.3948, 0.5026], ["O", 0.3331, 0.9597, 0.7446], ["O", 0.4681, 0.5576, 0.3893], ["O", 0.0157, 0.7694, 0.6813], ["O", 0.5614, 0.4117, 0.9479], ["Al", 0.9724, 0.8285, 0.8249], ["O", 0.6171, 0.8764, 0.2721], ["N", 0.8129, 0.4201, 0.2595], ["O", 0.8438, 0.4921, 0.7821], ["Al", 0.4294, 0.7228, 0.0243], ["Al", 0.0036, 0.4279, 0.534], ["O", 0.1086, 0.3654, 0.8198], ["O", 0.39, 0.2689, 0.7424], ["Al", 0.544, 0.0839, 0.9675], ["O", 0.9537, 0.9651, 0.7416], ["O", 0.1475, 0.8249, 0.1375], ["N", 0.7571, 0.5676, 0.0242], ["O", 0.4981, 0.2754, 0.1866], ["Ca", 0.2963, 0.2736, 0.9164], ["Al", 0.9267, 0.0749, 0.9026], ["Al", 0.5469, 0.9891, 0.3456], ["O", 0.9877, 0.2968, 0.6062], ["Al", 0.6075, 0.8987, 0.1173], ["Al", 0.7258, 0.5216, 0.1817], ["Al", 0.6093, 0.5509, 0.9957], ["Al", 0.0259, 0.3008, 0.9325], ["O", 0.258, 0.4959, 0.254], ["O", 0.3603, 0.4111, 0.0512], ["N", 0.6013, 0.059, 0.1121], ["Al", 0.207, 0.6641, 0.898], ["Al", 0.8133, 0.0127, 0.7018], ["O", 0.7301, 0.9008, 0.6544], ["O", 0.4048, 0.124, 0.0196], ["Al", 0.8352, 0.4654, 0.9265], ["O", 0.1728, 0.1271, 0.7216], ["N", 0.3448, 0.121, 0.531], ["Ca", 0.4272, 0.6635, 0.7453], ["Ca", 0.8761, 0.6278, 0.6659], ["O", 0.8365, 0.8109, 0.3227], ["Al", 0.2584, 0.0393, 0.6425], ["Al", 0.0479, 0.8172, 0.0285], ["O", 0.0272, 0.2534, 0.2287], ["O", 0.6857, 0.6248, 0.2879], ["Ca", 0.8379, 0.2979, 0.7174], ["Al", 0.0884, 0.247, 0.7093], ["O", 0.3251, 0.748, 0.9192], ["O", 0.4712, 0.8529, 0.0817], ["Al", 0.3094, 0.0939, 0.3774], ["Al", 0.6068, 0.5924, 0.4192], ["Ca", 0.6835, 0.8623, 0.8479], ["O", 0.4181, 0.0484, 0.2803], ["O", 0.6581, 0.4555, 0.4743], ["O", 0.8341, 0.0732, 0.3678], ["O", 0.5832, 0.4951, 0.1395], ["O", 0.9793, 0.2012, 0.8168], ["O", 0.2161, 0.9787, 0.3508]]}, "run_times": ["r²SCAN and HSE06 on the channel's crystal in our DFT code (4 atoms): 11 s on 16 vCPUs (Intel Xeon).", "melt, quench and vibrations of the glass with PET-MAD, 6 runs (126 atoms): 2,311 to 3,061 s each on 4 vCPUs (AMD EPYC).", "r²SCAN relaxation of the glass in our DFT code, 6 runs (126 atoms): 207 to 942 s each on 16 vCPUs (Intel Xeon).", "levels of the glass in our DFT code, once with HSE06 and twice with dielectric-dependent PBE0, 6 runs (126 atoms): 254 to 383 s each on 16 vCPUs (Intel Xeon).", "melt and quench of the insulator on the channel with PET-MAD, 10 runs (305 atoms): 667 to 3,592 s each on 16 vCPUs (AMD EPYC, Intel Xeon).", "r²SCAN relaxation of the stack in our DFT code, 10 runs (395 atoms): 414 to 1,340 s each on 16 vCPUs (Intel Xeon)."]}